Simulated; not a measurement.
{"formula": "CuSnVS4", "space_group": "Imma", "property": "altermagnetism and spin splitting", "method": {"name": "r²SCAN", "program": "dft", "known_error": "Its classing of a given order agreed with a second analysis for all 137 antiferromagnets in our tests, so it is as sure as the calculated order and structure."}, "notes": ["The values leave out spin–orbit coupling.", "The remaining notes are on the crystal's structure and ground state.", "r²SCAN can give a metal moments that are too large, or that the real one lacks, and can choose the wrong order."], "caution": "The crystal's structure or ground state is in some doubt; see the notes after the results.", "structure": {"cell": {"a": 7.023, "b": 7.316, "c": 10.385}, "sites": [["Cu", "4e", 0, 0.25, 0.6328], ["Sn", "4a", 0, 0, 0], ["V", "4c", 0.25, 0.25, 0.25], ["S", "8h", 0, 0.0153, 0.2469], ["S", "8i", 0.2461, 0.25, 0.4874]], "relaxed_in": "r²SCAN", "starting_structure": "a calculated one from the Materials Project"}, "values": {"is_altermagnet": false, "largest_spin_moment_within_a_sphere_μB": 1.72, "best_other_order_less_best_altermagnet_meV_per_magnetic_atom": -15}, "ground_state": {"method": "r²SCAN", "program": "dft", "energy_above_hull_meV_per_atom": 0, "magnetic_order": "antiferromagnetic"}, "notes_on_the_results": {"notes": ["In the calculated order, spins are parallel out to 3.51 Å, and opposed in all of the V–V pairs at 6.35 Å and in none at 7.02 Å. The real crystal's pattern can be another.", "It isn't an altermagnet, since a translation takes one spin's atoms to the other's, which makes the two spins' bands the same at every k-point. Of the orders that were searched, the best altermagnet lies 15 meV per V higher. That compares the best order of each sort on the structure and k-points of the search's rougher runs, and so leaves out what each gains by relaxing.", "The remaining notes are on the crystal's structure and ground state.", "The ground state's bands, in r²SCAN, touch or overlap only slightly, and that functional can close a real gap."]}}